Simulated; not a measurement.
{"formula": "KBH4", "space_group": "P4_2/nmc", "property": "relaxed structure and ground state", "method": {"name": "PBE", "program": "VASP 6.6.1", "in_general": "The crystal is relaxed with density functional theory in VASP, a plane-wave PAW code, using PBE, a GGA functional, with spin. DFT starts from a learned potential's guess (PET-MAD or PET-OMat) where that lies near the starting structure, and from the starting structure too where the guess goes far. A few collinear magnetic orders are tried wherever a moment survives, and the relaxation keeps the starting symmetry unless such an order lowers it. All this is at 0 K, for perfectly ordered crystals, without zero-point energy, spin–orbit coupling, a Hubbard U or long-range dispersion forces. VASP gives the energies, forces and stresses, and our own optimiser moves the atoms and the cell, with the stress corrected for the finite cutoff.", "caveats": ["At room temperature it is cubic, with its BH₄ ions oriented at random. This is the ordered tetragonal form that it takes when cold."]}, "values": {"volume_Å3_per_atom": 12.54, "density_g_per_cm3": 1.19, "formation_energy_eV_per_atom": -0.4, "band_gap_eV": 6.11, "least_direct_gap_eV": 6.13, "magnetic_order": "none"}, "structure": {"origin_choice": 2, "cell": {"a": 4.751, "c": 6.669}, "sites": [["K", "2a", 0.75, 0.25, 0.75], ["B", "2b", 0.75, 0.25, 0.25], ["H", "8g", 0.25, 0.5385, 0.6436]], "relaxed_in": "PBE", "starting_structure": "a measured one, of the deuterated compound, from the Crystallography Open Database", "before_relaxation": {"space_group": "P4_2/nmc", "origin_choice": 2, "cell": {"a": 4.684, "c": 6.571}, "sites": [["K", "2a", 0.75, 0.25, 0.75], ["B", "2b", 0.75, 0.25, 0.25], ["H", "8g", 0.25, 0.54, 0.644]]}}, "measured": ["Measured at an unlisted temperature: a = 4.684 Å and c = 6.571 Å (Renaudin et al., Journal of Alloys and Compounds 375, 98, 2004; COD 1533050). That crystal had deuterium in place of hydrogen. The relaxed volume is 4.4% larger. In the measured cell, the relaxed fractional coordinates put every atom within 0.01 Å of its measured place."], "notes_on_the_results": {"notes": ["Relaxed KBH₄: space group P4_2/nmc, 12 atoms in the primitive cell, 12.54 Å³ per atom, 1.19 g/cm³", "Neighbours: K has 12 H (4 at 2.81 and 8 at 2.83 Å). B has 4 H at 1.23 Å. H has 1 B at 1.23 Å and 3 K (1 at 2.81 and 2 at 2.83 Å).", "Formation energy: −0.400 eV per atom, from bcc K (space group Im-3m), α-rhombohedral B (space group R-3m) and H₂ molecules.", "Magnetism: no moments survive from a start with parallel spins.", "Band gap (PBE): 6.11 eV, indirect, from Γ to a point near k = (0, 0, 0.2). At their nearest, the two edges' k-points lie 0.19 Å⁻¹ apart. The least direct gap is 6.13 eV, at a point near k = (0, 0, 0.18). Here k is in the reciprocal axes of the conventional cell."]}, "run_times": {"this_calculation": ["VASP, PBE single point (12 atoms, 36 k-points, spin-polarised, light settings): 21 s on 16 vCPUs (AMD EPYC).", "The learned potential PET-OMat, finite-difference Hessian to precondition DFT's relaxation, 3 runs (12 atoms): 8 to 9 s each on 4 vCPUs (AMD EPYC), summing to 26 s.", "VASP, PBE relaxation, 3 runs (12 atoms, 3 steps): from 24 s (36 k-points) to 44 s (150 k-points) on 16 vCPUs, summing to 1.7 min.", "VASP, PBE single point with band energies (12 atoms, 64 k-points, bands at 75 k-points): 37 s on 16 vCPUs (AMD EPYC).", "Together these used 44 vCPU-minutes."]}}